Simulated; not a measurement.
{"formula": "AuGaO2", "space_group": "P6_3/mmc", "property": "lattice thermal conductivity", "of": {"temperature_K": 600}, "method": {"name": "the phonons' Boltzmann equation with three-phonon, four-phonon and isotope scattering, and wave-like tunnelling between branches, on forces from r²SCAN", "program": "The DFT code, phono3py 4.13 and FourPhonon 1.3, with our own scripts for the force constants", "known_error": "In our test of r²SCAN near 300 K on 44 crystals that are bonded in three dimensions, it lay typically 13% above single crystals' measured values and 50% above polycrystals', and one in ten was off by a factor of 2."}, "notes": ["The conductivity is a mean over directions, for the perfect lattice as it is at 0 K, whether or not that survives to this temperature.", "The force constants were fitted to the forces in 78 randomly displaced supercells, without the long-range forces of Born charges, for which the crystal's gap in r²SCAN is too narrow.", "The strongest bonds set the cubic forces' share, which says little of a loosely held atom.", "The carriers' medians are weighted by the heat that each mode carries, and that of the free path needn't be the product of the other two. These medians follow whichever modes still carry the heat, so more scattering can raise them.", "Branches are counted from the lowest at each wavevector.", "The phonons' mesh has 1,445 wavevectors, and a listed mode's share of the heat is that of all its equivalent wavevectors together. The modes nearest Γ also stand for the longer waves that the mesh misses, so their shares, and those of the lowest frequencies, depend on the mesh. The four-phonon rates are sampled at random, so the lifetime and share of a mode that is scattered mostly that way can be far off.", "Tunnelling between branches is in the conductivity, and is left out of the shares of the heat and of the medians.", "The crystal is taken as perfectly ordered, and any mixing of its elements on one kind of site, as in a solid solution, would usually lower the conductivity, and greatly if their masses differ widely.", "Wavevectors q are in the reciprocal axes of the conventional cell.", "The values leave out spin–orbit coupling."], "caution": "Some of these results are doubtful; see the notes after them.", "values": {"conductivity_W_per_m_K": 10, "conductivity_by_axis_W_per_m_K": {"a": 9.0, "b": 9.0, "c": 13}, "isotopically_pure_conductivity_W_per_m_K": 10, "conductivity_in_100_nm_grains_W_per_m_K": 7.1, "frequency_below_which_heat_is_carried_in_100_nm_grains_cm-1": {"50%": 100, "90%": 271}, "percent_of_heat_by_the_lowest_three_branches_in_100_nm_grains": 31, "lattice_thermal_diffusivity_mm2_per_s": 3.2, "isochoric_heat_capacity_MJ_per_m3_K": 3.23, "heat_carriers": {"median_free_path_nm": 26, "median_speed_km_per_s": 2.8, "median_lifetime_ps": 10, "percent_of_heat_capacity_that_carries_half_the_heat": 2.0}, "frequency_below_which_heat_is_carried_cm-1": {"50%": 76, "90%": 226}, "percent_of_heat_by_frequency_cm-1": {"0 to 50": 33, "50 to 100": 30, "100 to 150": 18, "150 to 200": 7, "200 to 250": 4, "250 to 300": 3, "300 to 350": 1, "over 350": 4}, "percent_of_heat_by_branch": {"1": 16, "2": 13, "3": 15, "4": 6, "5": 11, "6": 7, "7 to 24": 33}, "modes_that_carry_the_most_heat": [{"branch": 1, "at": "q = (1/17, 0, 0)", "equivalent_wavevectors": 6, "frequency_cm-1": 14, "speed_km_per_s": 1.9, "lifetime_ps": 340, "percent_of_heat": 4.1}, {"branch": 3, "at": "q = (1/17, 0, 1/5)", "equivalent_wavevectors": 12, "frequency_cm-1": 44, "speed_km_per_s": 4.8, "lifetime_ps": 28, "percent_of_heat": 3.6}, {"branch": 1, "at": "q = (0, 0, 1/5)", "equivalent_wavevectors": 2, "frequency_cm-1": 10, "speed_km_per_s": 1.9, "lifetime_ps": 1100, "percent_of_heat": 3.1}, {"branch": 2, "at": "q = (0, 0, 1/5)", "equivalent_wavevectors": 2, "frequency_cm-1": 10, "speed_km_per_s": 1.9, "lifetime_ps": 1100, "percent_of_heat": 3.1}, {"branch": 3, "at": "q = (0, 0, 1/5)", "equivalent_wavevectors": 2, "frequency_cm-1": 36, "speed_km_per_s": 6.6, "lifetime_ps": 83, "percent_of_heat": 3.0}, {"branch": 5, "at": "q = (1/17, 0, 2/5)", "equivalent_wavevectors": 12, "frequency_cm-1": 73, "speed_km_per_s": 5.7, "lifetime_ps": 20, "percent_of_heat": 2.8}, {"branch": 2, "at": "q = (1/17, 0, 1/5)", "equivalent_wavevectors": 12, "frequency_cm-1": 30, "speed_km_per_s": 3.1, "lifetime_ps": 28, "percent_of_heat": 1.5}, {"branch": 5, "at": "q = (1/17, 1/17, 2/5)", "equivalent_wavevectors": 12, "frequency_cm-1": 77, "speed_km_per_s": 4.7, "lifetime_ps": 16, "percent_of_heat": 1.5}], "heat_capacity_weighted_anharmonic_linewidth_percent_of_frequency": 3.2, "cubic_forces_at_classical_thermal_displacements_percent_of_harmonic": 24, "four_phonon_percent_of_heat_carrying_phonons_scattering": 16, "tunnelling_percent_of_conductivity": 3}, "structure": {"cell": {"a": 3.003, "c": 12.32}, "sites": [["Au", "2c", "1/3", "2/3", 0.25], ["Ga", "2a", 0, 0, 0], ["O", "4f", "1/3", "2/3", 0.0802]], "relaxed_in": "r²SCAN", "starting_structure": "a calculated one from the Materials Project"}, "ground_state": {"method": "r²SCAN", "program": "dft", "energy_above_hull_meV_per_atom": 3, "magnetic_order": "none"}, "notes_on_the_results": {"notes": ["The conductivity would be 30% higher without four-phonon scattering, and 1% lower in the relaxation-time approximation.", "Our own correction for the longest sound waves, which phono3py's mesh samples poorly, gives 7% of the conductivity.", "The grains' walls are taken to scatter every phonon. The conductivity in grains includes 0.27 W/(m K) of tunnelling, which was calculated again with the walls' scattering added to the modes' widths.", "By the fitted force constants, the lowest optical mode at Γ is 50 cm⁻¹, moving the atoms mostly perpendicular to c, with 72% of its kinetic energy on Ga and 28% on O; and the lowest mode of the waves that double the cell, at A, is 25 cm⁻¹, moving the atoms mostly perpendicular to c, with 58% of its kinetic energy on Au, 29% on Ga and 13% on O. Under 40 cm⁻¹ the fit can be off by tens of cm⁻¹, and can hide a weak instability. A mode can be low because its atoms are heavy, so these shares needn't show which atom is held most loosely.", "A separate calculation of its harmonic spectrum, by frozen waves, found no imaginary mode at its own wavevectors.", "The remaining notes are on the crystal's structure and ground state.", "In r²SCAN, a gap as narrow as this crystal's is often half the real one, or less."]}, "run_times": {"this_property": ["Drawing of randomly displaced supercells: 1 s on 4 vCPUs (Intel Xeon).", "r²SCAN single point, 82 runs: from 6 s (24 atoms, 50 k-points) to 43 s (40 atoms, 105 k-points) on 16 vCPUs, summing to 20 min.", "phono3py and FourPhonon, phonon Boltzmann transport with three-phonon scattering and randomly sampled four-phonon processes, after a fit of force constants to given forces (8 atoms, 1,445 three-phonon q-points): 3.8 min on 16 vCPUs (Intel Xeon).", "Together these used 6.5 vCPU-hours."]}}